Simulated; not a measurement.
{"formula": "FeNi12Rh5", "space_group": "Cmmm", "property": "electric field gradients and quadrupole couplings", "method": {"name": "r²SCAN", "program": "our DFT code", "known_error": "In our tests on 74 crystals, none a known magnet or with a U, 83 quadrupole couplings lay typically 10% from the measured ones, but small ones can be far off, and in four salts with nearly degenerate d orbitals Fe's Mössbauer splittings were mostly 1.6 to 3 times too large."}, "notes": ["The gradients are for atoms at rest. Vzz is the tensor's principal value of largest size. A coupling is the size of eQVzz/h, for the isotope's tabulated quadrupole moment Q (Stone, IAEA, INDC(NDS)-0833, 2021). A site's number counts its element's sites in the structure's order.", "The gradient at Ni1, Ni2, Ni3 and Ni4 is less sure than the known error says. In our repeats of gradients over 0.3 × 10²¹ V/m² that passed our other checks, our DFT code's and VASP's sizes differed by over a quarter at 17 of 48 sites of Ni and 12 of 44 of Ir, against 4% of all others.", "The gradients are those of the magnetic state, whose order, uneven filling of the orbitals or slight distortion can give a site a gradient or an asymmetry that the structure's symmetry forbids. Where it makes a site's atoms differ, the largest is given. An NQR line leaves out the hyperfine field of that order, which would split it.", "The remaining notes are on the crystal's structure and ground state.", "r²SCAN puts the magnetic metals Cr, Fe and Co too low in energy beside many of their compounds, so one that has been made can seem unstable, most of all where that element is among its competing phases.", "r²SCAN can give a metal moments that are too large, or that the real one lacks, and can choose the wrong order."], "caution": "Some of these results are doubtful; see the notes after them.", "structure": {"cell": {"a": 10.673, "b": 10.867, "c": 3.632}, "sites": [["Fe", "2a", 0, 0, 0], ["Ni", "4g", 0.3303, 0, 0], ["Ni", "4h", 0.1729, 0, 0.5], ["Ni", "8p", 0.1711, 0.1647, 0], ["Ni", "8q", 0.1708, 0.3321, 0.5], ["Rh", "2c", 0.5, 0, 0.5], ["Rh", "4i", 0, 0.331, 0], ["Rh", "4j", 0, 0.1592, 0.5]], "relaxed_in": "r²SCAN", "starting_structure": "a calculated one from the Alexandria database"}, "values": {"sites": {"Fe": {"Vzz_1e21_V_per_m2": 3.29, "asymmetry": 0.0}, "Ni1": {"Vzz_1e21_V_per_m2": -1.66, "asymmetry": 0.15, "Vzz_axis": "along a", "isotope": "61Ni", "quadrupole_coupling_size_MHz": 6.51, "highest_NQR_line_MHz": 3.27}, "Ni2": {"Vzz_1e21_V_per_m2": -2.3, "asymmetry": 0.38, "Vzz_axis": "along a", "isotope": "61Ni", "quadrupole_coupling_size_MHz": 9.01, "highest_NQR_line_MHz": 4.61}, "Ni3": {"Vzz_1e21_V_per_m2": -2.2, "asymmetry": 0.17, "Vzz_axis": "along a", "isotope": "61Ni", "quadrupole_coupling_size_MHz": 8.62, "highest_NQR_line_MHz": 4.33}, "Ni4": {"Vzz_1e21_V_per_m2": -1.7, "asymmetry": 0.02, "Vzz_axis": "at 51° to its shortest bond (to Ni)", "isotope": "61Ni", "quadrupole_coupling_size_MHz": 6.65, "highest_NQR_line_MHz": 3.33}, "Rh1": {"Vzz_1e21_V_per_m2": null}, "Rh2": {"Vzz_1e21_V_per_m2": null}, "Rh3": {"Vzz_1e21_V_per_m2": null}}}, "ground_state": {"method": "r²SCAN", "program": "our DFT code", "energy_above_hull_meV_per_atom": 24, "magnetic_order": "ferromagnetic"}, "notes_on_the_results": {"notes": ["In 10²¹ V/m², Vzz comes out as +0.22 (asymmetry 0.77) at Rh1, +0.49 (asymmetry 0.04) at Rh2 and +0.38 (asymmetry 0.38) at Rh3. That isn't given as a value, since it changes much with the k-points.", "By Löwdin's projections, Ni2's d orbitals hold 8.77 electrons, and dxy + dx²−y² − (dxz + dyz)/2 − dz² is −0.06, with z along the axis of Vzz; Ni3's d orbitals hold 8.77 electrons, and dxy + dx²−y² − (dxz + dyz)/2 − dz² is −0.06, with z along the axis of Vzz; Ni4's d orbitals hold 8.76 electrons, and dxy + dx²−y² − (dxz + dyz)/2 − dz² is −0.04, with z along the axis of Vzz. These counts move charge from anions to cations, so they compare only between sites with like neighbours, and to about 0.03 electron. A positive imbalance makes Vzz more positive, but uneven p orbitals, which aren't counted, often outweigh it.", "At Fe, a coarser mesh of k-points may change the gradient by up to a quarter, or by 0.04 × 10²¹ V/m² where it is small.", "The remaining notes are on the crystal's structure and ground state.", "The ground state leaves out spin–orbit coupling, which is strong on Rh, and can change or remove the moments, and with them the order and any gap."]}, "run_times": {"this_property": ["Our DFT code, r²SCAN single point with electric field gradients, 2 runs (18 atoms, spin-polarised): 2.0 min (448 k-points) and 3.6 min (900 k-points) on 16 vCPUs (Intel Xeon).", "Our DFT code, r²SCAN single point (18 atoms, 960 k-points, spin-polarised): 5.6 min on 16 vCPUs (Intel Xeon).", "Together these used 3.0 vCPU-hours."]}}